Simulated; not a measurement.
{"step": "NH3* + I* → NH2* + HI*", "face": "CoSi(100)", "about": "Part of a network of reactions for the thermal atomic layer deposition of CoSi on itself. The slab was cut from the crystal at rev-vdW-DF2's lattice (a = 4.419 Å), and is 7.5 Å thick, with its lowest 50% of atoms held and Co and Si outermost. In rev-vdW-DF2 it had the lowest surface energy, by only 1 to 3%, of 29 endings of 6 low-index faces that aren't polar, each in its smallest cell, at chemical potentials midway between those of the film's equilibria with its two neighbouring solids. In rev-vdW-DF2's tests of this slab with Cl, CO and an adatom, a finer k-mesh than the energies' moved an energy of adsorption by up to 0.008 eV (0.5%), a wider cell (where the site was the same) by 0.005 eV (0.3%), and more held layers by 0.01 eV (0.7%), where the percentages are of those energies' mean size. The clean slab has no moment in rev-vdW-DF2, but r²SCAN+rVV10 has a magnetic state that is 20 meV an atom lower, which isn't used.", "method": "Plane-wave PAW DFT in our DFT code. rev-vdW-DF2 made the structures and vibrations, from starts that learned potentials proposed, and r²SCAN+rVV10, optB88-vdW and RPBE are single points on those structures. optB88-vdW is close kin to rev-vdW-DF2, so their agreement shows little, and RPBE has no dispersion, so it binds large fragments too weakly. A star marks what is adsorbed. Each fragment is alone in its cell on a clean face, where a film that grows is crowded and rough. Energies are electronic, with no zero-point energy unless they say so. The slab is Co48Si48, with its lowest 48 atoms held, in a cell of 1.17 nm² by 25 Å, with a dipole correction. Its k-mesh is 2×2 shifted for structures and 3×3 for energies, which are extrapolated from a Gaussian smearing of 0.2 eV. Each energy had a search for lower electronic states. rev-vdW-DF2's also tested for a magnet, and the other methods have spin only where it found one. Wavenumbers are with the slab held still, so by the reduced mass the stretch of a bond to one of its atoms is too low, by up to about half where that atom is much the lighter. Reactants and products are each at their lowest found, and apart, from runs that aren't among those timed here. Atoms count as bonded within 1.22 times the sum of their covalent radii plus 0.1 Å, and hollows of different stacking aren't told apart.", "search": "The learned potential PET-MAD began 18 scans and 40 guesses with the bonds half made, and refined the lowest, which it also tried at 24 other places. Another learned potential climbed from 32 copies of the lowest tops. DFT tried 4 of the lowest paths, and a lower one may exist. Moves between sites and conformers are taken to be faster than the step. One calculator jumped between all these structures, which is the likely cause of any warning on its trajectory's energy.", "known_errors": ["Against 15 barriers of small molecules on Ru, Rh, Ir and NiAl, derived from measurements (three are those of functionals that match molecular beams, one of them RPBE), the mean absolute error was 0.41 eV (46% of the mean size) in rev-vdW-DF2, 0.50 (55%) in r²SCAN+rVV10, 0.35 (39%) in optB88-vdW and 0.16 (18%) in RPBE. On average rev-vdW-DF2 put the 7 from the gas 0.56 eV (77%) too low, the 5 splittings on the surface 0.29 eV (31%) too low and the 3 recombinations 0.28 eV (22%) too high. In rev-vdW-DF2, 29 differences between them of over 0.2 eV (0.87 on average) were 58% off, and 86% had the right sign. So rev-vdW-DF2 missed our pass mark (0.2 eV and 25%, with differences under 50% off and 85% right in sign). RPBE met it. Trends between faces are barely tested. No measured case had a halogen, a precursor or a large ligand, or was on Mo or a silicide.", "A random 162 steps were searched again on PET-MAD alone, about three times as hard and from another seed. In rev-vdW-DF2 its top was over 0.1 eV lower (about 14% of a typical barrier) in 24, and that much higher in 11. Only 10 of the lower ones were converged saddles that lead to the products, and those were at most 0.5 eV lower.", "As a test of the program alone, VASP made r²SCAN+rVV10 single points on the same structures for 1099 steps of smaller fragments without spin. Its barriers differed from our DFT code's by a mean 0.004 eV (0.6% of their mean size), and by at most 0.03."], "outcome": "The top is a saddle that was converged on DFT's forces, with a negative curvature along its mode. DFT relaxations from its two sides gave the structures before and after it. Those could stop at 0.05 eV/Å, so either may be a shelf and no true minimum.", "top_above_the_reactants_eV": {"rev-vdW-DF2": 1.35, "r²SCAN+rVV10": 1.43, "optB88-vdW": 1.37, "RPBE": 1.49, "range": "0.14 eV, 10% of their mean size (0.08 eV without RPBE)"}, "reaction_energy_eV": {"rev-vdW-DF2": 1.1, "r²SCAN+rVV10": 1.17, "optB88-vdW": 1.1, "RPBE": 1.13, "range": "0.07 eV, 6% of their mean size (0.07 eV without RPBE)", "signs": "agree"}, "rates": {"about": "By transition-state theory, at kT/h over the highest in free energy of the top and the two sides, with no tunnelling, diffusion or count of equivalent paths. Where two fragments meet, a constant is per site, and is to be multiplied by both coverages. The adsorbate's atoms vibrate harmonically on a rigid slab, with imaginary modes and those under 50 cm⁻¹ raised to that, which understates the entropy of what is loosely bound.", "°C": [200, 300, 400], "forward": {"rev-vdW-DF2_zero_point_change_to_the_top_eV": -0.19, "rev-vdW-DF2_prefactor_over_the_top_at_300_°C_per_s": "1.6e+12", "log10_rate_constant_per_s": {"rev-vdW-DF2": [-0.2, 2.0, 3.5], "r²SCAN+rVV10": [-1.0, 1.3, 3.0], "optB88-vdW": [-0.4, 1.8, 3.4], "RPBE": [-1.7, 0.8, 2.5], "range": [1.5, 1.2, 1.0], "range_without_RPBE": [0.8, 0.7, 0.5]}}, "backward": {"rev-vdW-DF2_zero_point_change_to_the_top_eV": -0.04, "rev-vdW-DF2_prefactor_over_the_top_at_300_°C_per_s": "3.2e+12", "log10_rate_constant_per_s": {"rev-vdW-DF2": [10.2, 10.6, 10.9], "r²SCAN+rVV10": [10.2, 10.6, 10.9], "optB88-vdW": [10.0, 10.5, 10.8], "RPBE": [9.1, 9.7, 10.1], "range": [1.1, 0.9, 0.8], "range_without_RPBE": [0.2, 0.1, 0.1]}}}, "in_rev-vdW-DF2": {"apart": {"NH3*": "N to 1 Co", "I*": "I to 1 Co and 1 Si", "HI*": "I to 1 Co", "NH2*": "N to 1 Co and 1 Si"}, "along_the_path": {"before": {"eV_against_the_top_on_the_structures_mesh": -1.07, "parting_N1–H4_Å": 1.04, "forming_H4–I5_Å": 2.52, "bonded": "N to 1 Si; I to 1 Co and 1 Si"}, "top": {"eV_against_the_top_on_the_structures_mesh": 0.0, "parting_N1–H4_Å": 1.78, "forming_H4–I5_Å": 1.72, "bonded": "N to 1 Co and 1 Si; I to 1 Co"}, "after": {"eV_against_the_top_on_the_structures_mesh": -0.21, "parting_N1–H4_Å": 3.0, "forming_H4–I5_Å": 1.66, "bonded": "N to 1 Co and 1 Si; I to 1 Co"}}, "at_the_top": {"bonds_to_the_slab_Å": {"N1–Si(s)": [1.84], "N1–Co(s)": [2.32], "I5–Co(s)": [2.59]}, "own_bonds_Å": {"N1–H2": 1.02, "N1–H3": 1.02, "H4–I5": 1.72}, "bader_charge_e": -0.55, "bader_charges_e": {"N1": -1.39, "H2": 0.39, "H3": 0.39, "H4": 0.08, "I5": -0.01}, "work_function_eV": {"clean": 4.79, "with_it": 4.23}, "d_band_centre_of_the_bonded_atoms_when_clean_eV": -1.05, "largest_move_of_a_slab_atom_Å": 0.11, "wavenumbers_cm-1": "405i 31 62 97 150 355 475 567 591 701 800 1472 1481 3358 3472", "structure_Å": "N1 0.00 0.00 1.66; H2 0.45 0.80 2.11; H3 -0.89 -0.25 2.09; H4 1.22 -0.92 2.57; I5 2.77 -1.68 2.60; Si(s) 0.56 -0.68 0.04; Co(s) -0.52 1.49 -0.04; Co(s) 2.69 -1.71 0.02"}}, "doubts": ["Some of these results are doubtful; see the notes after them."], "notes_on_the_results": {"doubts": ["NH2* has a moment, but r²SCAN+rVV10 would make the whole slab a magnet. So that method ran without spin, and its energy includes rev-vdW-DF2's change with spin, of -0.00 eV."]}, "run_times": ["a search for a fragment's poses with the learned potential PET-MAD (100 atoms): 189 s on 16 vCPUs (AMD EPYC).", "a search for a step's saddles with the learned potential PET-MAD (101 atoms): 2,945 s on 16 vCPUs (AMD EPYC).", "rev-vdW-DF2 search for a saddle and its ends in our DFT code, with the learned potential PET-MAD choosing the steps, 2 runs (101 atoms): 360 to 1,023 s each on 16 vCPUs (AMD EPYC).", "rev-vdW-DF2 relaxation of a slab in our DFT code (96 atoms): 26 s on 16 vCPUs (AMD EPYC).", "rev-vdW-DF2 single point on a slab in our DFT code, with a search for lower electronic states, 3 runs (96 to 101 atoms): 18 to 631 s each on 16 vCPUs (AMD EPYC).", "r²SCAN+rVV10 single point on a slab in our DFT code, with a search for lower electronic states, 2 runs (96 to 101 atoms): 137 to 173 s each on 16 vCPUs (AMD EPYC).", "optB88-vdW single point on a slab in our DFT code, with a search for lower electronic states, 2 runs (96 to 101 atoms): 42 to 73 s each on 16 vCPUs (AMD EPYC).", "RPBE single point on a slab in our DFT code, with a search for lower electronic states, 2 runs (96 to 101 atoms): 36 to 82 s each on 16 vCPUs (AMD EPYC, Intel Xeon).", "searches for saddles and their ends with a learned potential, and not DFT (101 atoms): 20 s on one shared H100.", "rev-vdW-DF2 force constants of an adsorbate by finite differences in our DFT code (101 atoms): 827 s on 16 vCPUs (AMD EPYC)."]}